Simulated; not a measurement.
{"formula": "HfTaMo", "space_group": "Amm2", "property": "orbital make-up of the electronic states", "method": {"name": "r²SCAN, with Löwdin's projections of the states", "program": "our DFT code", "known_error": "In our tests on 61 crystals, our DFT code and VASP agreed within 0.05 eV on a centre and 1 point on a share nine times in ten, but another choice of orbitals often changes a share by 10 to 60% of itself, and typically moves a centre by 0.1 eV, or by 0.3 for an early metal's d and 0.7 for a metal's p."}, "notes": ["Our DFT code projects the states on free atoms' orbitals, made orthogonal by Löwdin's method, and our own script averages over energy, so counts and shares are approximate.", "A shell's centre is the mean energy of the middle 80% of its filled states, over all its element's atoms, and its marks are the means around their 10% and 90% points. Its count includes its share of the bonds, so a formally empty shell has one too.", "Energies are from the Fermi level, and states are counted down to −17 eV. A shell may have gaps between its marks, so its centre is a mean and needn't be a level. Weight in a distant band can pull a mark far out, and the centre too.", "Densities of states are of both spins, and are converged to about 5%, except beside narrow peaks and in dips. Those at the Fermi level are averaged over about 0.1 eV, so beside a steep edge they take in its tail.", "The rest of the states lies in shells that aren't named, such as most elements' outer s, or in no orbital, as between the atoms. Most metals' empty p shells aren't projected on, so their neighbours' counts and shares take in part of that weight.", "These states are calculated without spin–orbit coupling, which would split Hf 5d and Ta 5d."], "values": {"filled_shells": {"Hf 5d": {"electrons_per_atom": 2.9, "centre_eV": -1.4, "lower_mark_eV": -3.6, "upper_mark_eV": -0.2}, "Ta 5d": {"electrons_per_atom": 4.0, "centre_eV": -1.75, "lower_mark_eV": -3.8, "upper_mark_eV": -0.4}, "Mo 4d": {"electrons_per_atom": 5.3, "centre_eV": -2.01, "lower_mark_eV": -3.8, "upper_mark_eV": -0.6}}, "states_at_the_fermi_level_per_eV_per_atom": 0.91, "mean_states_per_eV_per_atom_in_ranges_from_the_fermi_level": {"−1.5 to 0 eV": 1.37, "−0.3 to 0 eV": 1.23, "0 to 0.3 eV": 0.67, "0 to 1.5 eV": 0.63}, "shares_at_the_fermi_level_percent": {"Hf 5d": 33, "Ta 5d": 29, "Mo 4d": 22, "the rest": 16}, "states_at_the_fermi_level_per_eV_per_atom_of_its_element": {"Hf 5d": 0.89, "Ta 5d": 0.79, "Mo 4d": 0.59}}, "structure": {"cell": {"a": 8.884, "b": 5.495, "c": 9.251}, "sites": [["Hf", "4c", 0.1928, 0, 0], ["Hf", "4c", 0.317, 0, 0.3337], ["Ta", "4c", 0.2555, 0, 0.665], ["Ta", "4d", 0, 0.2449, 0.254], ["Mo", "2a", 0, 0, 0.5003], ["Mo", "2b", 0.5, 0, 0.8374], ["Mo", "4e", 0.5, 0.2413, 0.0807]], "relaxed_in": "r²SCAN", "starting_structure": "a calculated one from the Alexandria database"}, "ground_state": {"method": "r²SCAN", "program": "our DFT code", "energy_above_hull_meV_per_atom": 46, "magnetic_order": "none"}, "notes_on_the_results": {"notes": ["Within 1.5 eV of the Fermi level the density of states, per eV and atom and averaged over about 0.1 eV, is highest (1.65) at −0.75 eV. It stays above half of that from −2.43 to +0.03 eV, which reaches beyond those 1.5 eV. Within 1.5 eV of the Fermi level it is lowest (0.48) at +0.55 eV.", "The remaining notes are on the crystal's structure and ground state.", "Another structure of this formula, one from Alexandria in space group Imma, lies 32 meV per atom below the crystal."]}, "run_times": {"this_property": ["Our DFT code, r²SCAN single point with density of states (12 atoms, 256 k-points, 1,568-point k-mesh for the density of states): 2.4 min on 16 vCPUs (Intel Xeon)."]}}